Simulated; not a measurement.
{"formula": "GaOF", "space_group": "Fddd", "property": "orbital make-up of the electronic states", "method": {"name": "r²SCAN, with Löwdin's projections of the states", "program": "our DFT code", "known_error": "In our tests on 61 crystals, our DFT code and VASP agreed within 0.05 eV on a centre and 1 point on a share nine times in ten, but another choice of orbitals often changes a share by 10 to 60% of itself, and typically moves a centre by 0.1 eV, or by 0.3 for an early metal's d and 0.7 for a metal's p."}, "notes": ["Our DFT code projects the states on free atoms' orbitals, made orthogonal by Löwdin's method, and our own script averages over energy, so counts and shares are approximate.", "A shell's centre is the mean energy of the middle 80% of its filled states, over all its element's atoms, and its marks are the means around their 10% and 90% points. Its count includes its share of the bonds, so a formally empty shell has one too.", "What a shell has below the lowest energy that is counted, as in the 2s bands of N, O and F, is left out, so its count can be short.", "Energies are from the valence-band top, and states are counted down to −12 eV, or −17 for Ga 4s. A shell may have gaps between its marks, so its centre is a mean and needn't be a level. Weight in a distant band can pull a mark far out, and the centre too.", "The shares of the highest filled and the lowest empty state are means over any states that are degenerate with them. Those within 0.3 eV can differ, since a flatter band nearby can outweigh that state.", "The rest of the states lies in shells that aren't named, such as most elements' outer s, or in no orbital, as between the atoms.", "The remaining notes are on the crystal's structure and ground state.", "The gap in r²SCAN is typically 20 to 30% too narrow, by our tests."], "caution": "The crystal's structure or ground state is in some doubt; see the notes after the results.", "structure": {"origin_choice": 2, "cell": {"a": 6.645, "b": 7.547, "c": 9.348}, "sites": [["Ga", "16f", 0.125, 0.4234, 0.125], ["O", "16g", 0.125, 0.125, 0.4869], ["F", "16c", 0, 0, 0]], "relaxed_in": "r²SCAN", "starting_structure": "a calculated one from the Open Quantum Materials Database"}, "values": {"filled_shells": {"Ga 4s": {"electrons_per_atom": 0.5, "centre_eV": -6.0, "lower_mark_eV": -7.5, "upper_mark_eV": -3.0}, "Ga 4p": {"electrons_per_atom": 0.7, "centre_eV": -4.05, "lower_mark_eV": -5.9, "upper_mark_eV": -1.6}, "O 2p": {"electrons_per_atom": 4.9, "centre_eV": -2.51, "lower_mark_eV": -5.6, "upper_mark_eV": -0.7}, "F 2p": {"electrons_per_atom": 5.5, "centre_eV": -3.54, "lower_mark_eV": -6.2, "upper_mark_eV": -1.7}}, "shares_within_0.3_eV_of_the_valence_band_top_percent": {"O 2p": 92, "F 2p": 3, "Ga 4p": 1, "the rest": 3}, "shares_within_0.3_eV_of_the_conduction_band_bottom_percent": {"Ga 4s": 64, "O 2p": 3, "Ga 4p": 3, "F 2p": 1, "the rest": 29}, "shares_of_the_highest_filled_state_percent": {"O 2p": 92, "F 2p": 4, "Ga 4p": 1, "the rest": 3}, "shares_of_the_lowest_empty_state_percent": {"Ga 4s": 69, "the rest": 30}}, "ground_state": {"method": "r²SCAN", "program": "our DFT code", "energy_above_hull_meV_per_atom": 86, "magnetic_order": "none"}, "notes_on_the_results": {"notes": ["The remaining notes are on the crystal's structure and ground state.", "Another structure of this formula, one from OQMD in space group P4_12_12, lies 72 meV per atom below the crystal."]}, "run_times": {"this_property": ["Our DFT code, r²SCAN single point with density of states (12 atoms, 6×6×6 k-mesh, 13×13×13 k-mesh for the density of states): 22 s on 16 vCPUs (Intel Xeon)."]}}